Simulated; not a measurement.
{"defect": "interstitial O", "place": "0.3 Å into the Si₀.₇₅Ge₀.₂₅ from interface 1, strained Si₀.₇₅Ge₀.₂₅(110) under SiO₂", "stack": "SiO₂ on strained Si₀.₇₅Ge₀.₂₅(110)", "series": ["interstitial O in a stack of SiO₂ on strained Si₀.₇₅Ge₀.₂₅(110), by its depth at interface 1, strained Si₀.₇₅Ge₀.₂₅(110) under SiO₂"], "model": "The clean cell has 231 atoms and is 10.9 × 11.5 Å in the plane. It repeats 19 Å of Si₀.₇₅Ge₀.₂₅ and 12 Å of amorphous SiO₂, with no vacuum. In the plane the Si₀.₇₅Ge₀.₂₅ has r²SCAN's lattice constant of Si (a = 5.444 Å). The alloy has its share of Ge in each plane, at random, but its atoms that bond to the film's anions are all Si, and so are those that bear H. Its band edges are those of a 16-atom cell, which in r²SCAN lay within 0.06 eV (about 10% of the gap) of the mean of six random 64-atom ones. The film is one small, fully bonded network of about 2.3 g/cm³, which stands in for the glass. The channel's atoms with one, two and three bonds to O number 10, 1 and 0 at interface 1, and 10, 0 and 0 at interface 2. The cell has the bonds of a model of SiO₂ on Si(110). That is one of 48 networks that were annealed by switching bonds under a model of springs, with six H atoms on chosen sorts of site. The learned potential PET-MAD relaxed the lowest, and r²SCAN chose among eight for a low energy, a clean gap, a small field in the channel and a usual density. The cell was aged until 47 anneals and pushes with PET-MAD proposed nothing that r²SCAN put 0.01 eV lower. r²SCAN then relaxed its atoms and its period. A real interface has many local structures, and this is only one.", "method": "Plane-wave PAW DFT in our DFT code, with waves that fade out about a cutoff of 510 eV and end at 561, the one k-point (¼, ¼, ¼) and 0.01 eV of Gaussian smearing. The meta-GGA r²SCAN and the screened hybrid HSE06 each relaxed all the atoms, at a fixed lattice. The learned potential PET-MAD, which knows no charge, relaxed 78 starts near this site and proposed 19 forms. Rough neutral single points, and then the relaxed states' orbitals, suggested which charges could be stable with the Fermi level between about -1.6 and 2.5 eV on HSE06's scale below. No charge past ±4 was tried, nor past ±2 in a cell that differs from the clean one only by an O atom or an added H. r²SCAN relaxed the likeliest forms, and some that were built by rule, with the charge +1, 0, −1 or −2. In each charge that it held, it also relaxed any new form among the lowest two that another learned potential found from those forms and 32 or more distortions. That search had two rounds, whose starts and forms are counted together, repeats included. The second had more and other distortions, and handed up to twice as many forms to r²SCAN. HSE06 relaxed the lowest of them and further starts, with the charge +1, 0, −1 or −2. Each charge's lowest state was then solved again, in every functional, with a free spin and a search for lower electronic states. A charge counts only if it stays at the defect. Its periodic images are removed by this study's own solution of Komsa and Pasquarello's model, with a Gaussian charge and a fitted dipole between layers of calculated permittivity, lined up at the far atoms. As a check, HSE06 relaxed each state again in a cell of twice the area, without that search. A layer's band edges are calculated apart, in the same functional on a k-mesh, and lined up by the potential at its inner atoms. They are the bulk material's, and lack a thin layer's confinement, though a monolayer's are those of the lone sheet. A crystal's have r²SCAN's shift from spin–orbit coupling, which nothing else has, and a glass's lie in the tails of its bands. No energy has vibrations or temperature.", "known_errors": "Against 10 measured levels of dangling bonds at Si and SiC under SiO₂, HSE06 was 0.58 eV off on average (28% of the gap). That failed our check, as it did no better between like cases than predicting no change. On Si its +1/0 levels were on average 0.31 eV too low (28%), and its 0/−1 levels 0.13 eV too high (12%). On SiC those of a C adatom over a second-layer C, which may not be the measured centre, were 2.01 eV too high (62%). Against 46 measured levels of main-group defects in bulk crystals, placed in the middle of such stacks' channels, HSE06 gave a value for 43, and was 0.13 eV off on average (7% of the gap). That missed our marks, but beat predicting no change between like cases. Against 24 measured levels of transition metals placed likewise, HSE06 was 0.18 eV off on average (13% of the gap). That passed our check. Against 9 measured levels in insulators, which are less surely assigned, HSE06 gave a value for 7, and was 0.54 eV off on average (8% of the insulator's calculated gap), mostly too low. That missed our marks, but beat predicting no change between like cases. Against 36 measured valence offsets at insulators, HSE06 was 0.73 eV off on average (36% of their size), mostly too low. That missed our marks, but beat predicting no change between like cases. HSE06's isotropic hyperfine couplings were a median of 22% from 9 measured ones. That missed our marks, but beat predicting no change between like cases. A 4×4 k-mesh moved r²SCAN's formation energies of seven defects by up to 0.03 eV (about 1%) in a stack on Si that is 12 Å wide, and a Si vacancy's by 0.18 eV (about 5%) in one of 11 Å. The search for forms had one round unless the method says two, and it can miss a lower one, above all in a glass. After one round, a harder search put some charge over 0.1 eV lower in r²SCAN in 18 of 70 random defects, by 0.55 eV on average (19% of those formation energies) and up to 1.3. After two, a third round did so in 8 of 50 others, by 0.47 eV on average (23% of those formation energies) and up to 1.0. A state with fewer than two unpaired electrons had our DFT code's light search for lower electronic states, and its standard one lowered none of 180 such states. In 139 defects, VASP's r²SCAN levels on the same structures differed by 0.02 eV on average (0.8% of the first layer's HSE06 gap).", "notes": ["In HSE06's charge −1 the defect's rebonding has left Si110 short of a bond, about 4 Å away and 0.9 Å into the Si₀.₇₅Ge₀.₂₅ from interface 1, strained Si₀.₇₅Ge₀.₂₅(110) under SiO₂. A carrier on such an atom counts as staying at the defect, but the place given and the model of the images don't follow it there. ", "At a level outside the gap of Si₀.₇₅Ge₀.₂₅, one of the two charges would in time give its carrier to those bands. It stays at the defect here, since this thin cell's gap is wider or its own atoms hold it."], "conventions": "Edges, levels and orbitals count from each functional's own valence edge of Si₀.₇₅Ge₀.₂₅, where that layer comes nearest to the defect. A formation energy has the Fermi level there, and exchanges atoms with O₂ molecules. Atoms keep their numbers in the clean stack. The near atoms' places count from the defect's centre, with z across the layers. Each is at its periodic image nearest that, so a bond may cross the cell's edge. An IAO charge is an atom's charge in our DFT code's intrinsic atomic orbitals. A distortion includes any shift of whole layers against each other, which so small a cell can exaggerate.", "band_edges_eV": {"HSE06": {"Si₀.₇₅Ge₀.₂₅": {"valence": 0.0, "conduction": 0.9}, "amorphous SiO₂": {"valence": -3.81, "conduction": 3.66}}, "HISS": {"Si₀.₇₅Ge₀.₂₅": {"valence": 0.0, "conduction": 1.16}, "amorphous SiO₂": {"valence": -4.31, "conduction": 4.23}}, "TASK": {"Si₀.₇₅Ge₀.₂₅": {"valence": 0.0, "conduction": 0.82}, "amorphous SiO₂": {"valence": -3.56, "conduction": 4.94}}, "r²SCAN": {"Si₀.₇₅Ge₀.₂₅": {"valence": 0.0, "conduction": 0.55}, "amorphous SiO₂": {"valence": -3.2, "conduction": 3.16}}, "G₀W₀ from HSE06, in the bulk crystal, on HSE06's scale, with no like correction to the defect's levels": {"known_error": "G₀W₀'s edges aren't shown to be better than the hybrids'. It has no vertex terms or vibrations, its gap of Si is 1.41 eV, or 26% over the 1.12 measured at room temperature, and a start from r²SCAN made seven crystals' gaps 6 to 15% narrower.", "Si₀.₇₅Ge₀.₂₅": {"valence": -0.55, "conduction": 0.61}}}, "lowest held charges as the Fermi level rises through the gap of Si₀.₇₅Ge₀.₂₅": {"HSE06": ["0"], "HISS": ["0"], "TASK": ["0"], "r²SCAN": ["0"]}, "charge_transition_levels": [{"charges": "0/−1", "eV": {"HSE06": 3.96, "HISS": 4.59, "TASK": 4.12, "r²SCAN": 3.56}, "against Si₀.₇₅Ge₀.₂₅": {"over the conduction edge": ["HSE06", "HISS", "TASK", "r²SCAN"]}, "in_HSE06": {"both_charges_can_be_the_lowest": false, "mass_weighted_distortion_angstrom_root_u": 11.2, "note": "The two charges differ in their bonds, so the distortion and any relaxation energy include that rebonding, which may have a barrier.", "from the edges of Si₀.₇₅Ge₀.₂₅, eV": {"over_valence": 3.96, "under_conduction": -3.06}, "from the edges of amorphous SiO₂, eV": {"over_valence": 7.77, "under_conduction": -0.29}, "at the fixed atoms of charge −1": {"vertical_level_eV": 0.11, "relaxation_energy_eV": 3.85}, "eV in a cell of twice the area": 4.05}}, {"charges": "0/−2", "eV": {"HSE06": 2.44, "HISS": 2.88, "TASK": 2.48, "r²SCAN": 2.14}, "against Si₀.₇₅Ge₀.₂₅": {"over the conduction edge": ["HSE06", "HISS", "TASK", "r²SCAN"]}, "in_HSE06": {"both_charges_can_be_the_lowest": true, "mass_weighted_distortion_angstrom_root_u": 11.3, "note": "The two charges differ in their bonds, so the distortion and any relaxation energy include that rebonding, which may have a barrier.", "from the edges of Si₀.₇₅Ge₀.₂₅, eV": {"over_valence": 2.44, "under_conduction": -1.54}, "from the edges of amorphous SiO₂, eV": {"over_valence": 6.25, "under_conduction": 1.22}, "eV in a cell of twice the area": 2.42}}, {"charges": "−1/−2", "eV": {"HSE06": 0.92, "HISS": 1.16, "TASK": 0.84, "r²SCAN": 0.72}, "against Si₀.₇₅Ge₀.₂₅": {"over the conduction edge": ["HSE06", "HISS", "TASK", "r²SCAN"]}, "in_HSE06": {"both_charges_can_be_the_lowest": false, "mass_weighted_distortion_angstrom_root_u": 1.4, "from the edges of Si₀.₇₅Ge₀.₂₅, eV": {"over_valence": 0.92, "under_conduction": -0.02}, "from the edges of amorphous SiO₂, eV": {"over_valence": 4.73, "under_conduction": 2.74}, "at the fixed atoms of charge −1": {"vertical_level_eV": 1.15, "relaxation_energy_eV": 0.23}, "at the fixed atoms of charge −2": {"vertical_level_eV": 0.7, "relaxation_energy_eV": 0.22}, "eV in a cell of twice the area": 0.79}}], "U = E(q+1) + E(q−1) − 2E(q), in eV, by q": {"−1": {"HSE06": -3.04, "HISS": -3.43, "TASK": -3.28, "r²SCAN": -2.84}}, "charge_states": [{"charge": "0", "formation_energy_eV": {"HSE06": -3.85, "HISS": -4.23, "r²SCAN": -4.01}, "in_HSE06": {"net_spin_moment_mu_B": 0, "atoms": [{"atom": "O232", "bonds_angstrom": {"Si115": 1.616, "Si116": 1.62}, "bond_angles_degrees": [147.4], "iao_charge": -0.9}, {"atom": "Si115", "bonds_angstrom": {"O232": 1.616, "O227": 1.631, "Si111": 2.297, "Si104": 2.356}, "bond_angles_degrees": [103.7, 105.1, 108.0, 110.3, 112.2, 116.9], "iao_charge": 1.03, "iao_charge_in_the_clean_stack": 0.5}, {"atom": "Si116", "bonds_angstrom": {"O232": 1.62, "O176": 1.646, "Si114": 2.295, "Si108": 2.422}, "bond_angles_degrees": [101.9, 104.0, 107.1, 109.4, 114.4, 118.8], "iao_charge": 1.03, "iao_charge_in_the_clean_stack": 0.51}], "new_bonds_angstrom": {"Si115–O232": 1.62, "Si116–O232": 1.62}, "broken_bonds_angstrom": {"Si115–Si116": 3.11}, "largest_move_of_a_host_atom_angstrom": {"within 5 Å": 0.52, "beyond": 0.12}, "included_correction_for_periodic_images_eV": 0.0, "near_atoms_angstrom": {"O232": [0.0, 0.0, 0.0], "Si115": [-0.68, 1.39, -0.46], "Si116": [0.99, -1.23, -0.38], "O176": [1.8, -1.46, 1.03], "O227": [-1.54, 1.89, 0.84], "Si114": [-0.43, -3.02, -0.64], "Si142": [1.68, -0.8, 2.5], "Si111": [0.99, 2.96, -0.65], "O171": [0.19, -0.76, 3.16], "Si104": [-1.86, 1.1, -2.47], "O207": [2.18, 0.73, 2.43], "O226": [-1.34, -3.01, 0.73], "Si108": [2.25, -0.9, -2.42], "O170": [1.92, 2.78, 0.7], "Si155": [2.92, 1.92, 1.62], "Si154": [-2.86, 1.93, 1.76], "O228": [-3.3, 0.4, 2.06]}}, "change of HSE06's formation energy in a cell of twice the area, eV": -0.05, "higher_forms_without_the_electronic_search": {"r²SCAN": [{"eV_higher": 0.21, "net_spin_moment_mu_B": 0, "new_bonds_angstrom": {"Si108–O232": 1.64, "Si116–O232": 1.62}, "broken_bonds_angstrom": {"Si108–Si116": 3.19}}, {"eV_higher": 0.59, "net_spin_moment_mu_B": 0, "new_bonds_angstrom": {"Si111–O232": 1.61, "Si115–O232": 1.61}, "broken_bonds_angstrom": {"Si111–Si115": 3.12}}, {"eV_higher": 0.64, "net_spin_moment_mu_B": 0, "new_bonds_angstrom": {"Si114–O232": 1.62, "Si116–O232": 1.62}, "broken_bonds_angstrom": {"Si114–Si116": 3.02}}, {"eV_higher": 3.42, "net_spin_moment_mu_B": 0, "new_bonds_angstrom": {"Si111–O232": 1.71, "Si116–O232": 1.68}, "broken_bonds_angstrom": {"Si110–Si111": 2.9, "Si114–Si116": 2.66}}]}}, {"charge": "−1", "formation_energy_eV": {"HSE06": 0.1, "HISS": 0.36, "r²SCAN": -0.44}, "in_HSE06": {"net_spin_moment_mu_B": 1, "atoms": [{"atom": "O232", "bonds_angstrom": {"Si116": 1.698, "Si111": 1.737}, "bond_angles_degrees": [124.5], "iao_charge": -0.95}, {"atom": "Si110", "bonds_angstrom": {"H121": 1.503, "Si99": 2.368, "Si120": 2.369}, "bond_angles_degrees": [101.7, 104.9, 106.6], "iao_charge": -0.06, "iao_charge_in_the_clean_stack": 0.02}, {"atom": "Si111", "bonds_angstrom": {"O170": 1.66, "O232": 1.737, "Si115": 2.366, "Si102": 2.376}, "bond_angles_degrees": [79.8, 93.1, 93.3, 114.4, 122.6, 122.9], "iao_charge": 0.84, "iao_charge_in_the_clean_stack": 0.55}], "new_bonds_angstrom": {"Si111–O232": 1.74, "Si116–O232": 1.7}, "broken_bonds_angstrom": {"Si110–Si111": 2.72}, "largest_move_of_a_host_atom_angstrom": {"within 5 Å": 0.59, "beyond": 0.82}, "hirshfeld_spins": {"Si114": 0.18, "Si110": 0.17, "Si115": 0.12, "Si116": 0.1}, "hyperfine_couplings_MHz": [{"atom": "Si114", "isotope": "Si-29", "isotropic": -121.5, "principal_values": [-176.6, -95.4, -92.5]}, {"atom": "Si110", "isotope": "Si-29", "isotropic": -108.0, "principal_values": [-155.6, -84.9, -83.6]}, {"atom": "Si115", "isotope": "Si-29", "isotropic": -47.6, "principal_values": [-77.1, -37.0, -28.7]}, {"atom": "Si116", "isotope": "Si-29", "isotropic": 38.3, "principal_values": [25.9, 44.2, 44.7]}], "localised_orbitals": [{"eV": 1.04, "spin": "down", "filling": 0.0, "share_on_the_near_atoms": 0.4, "largest_shares": {"Si114": 0.16, "Si110": 0.14, "Si115": 0.11, "Si116": 0.09}}], "included_correction_for_periodic_images_eV": 0.04, "near_atoms_angstrom": {"Si116": [1.03, -0.66, -0.42], "Si115": [-0.76, 1.04, -0.37], "O232": [1.9, 0.79, -0.41], "O176": [1.56, -1.31, 1.04], "O227": [-1.68, 1.31, 0.96], "Si111": [1.19, 2.38, -0.5], "Si114": [-0.35, -2.82, -0.59], "Si142": [1.66, -0.71, 2.52], "O226": [-1.34, -2.86, 0.73], "Si104": [-1.85, 1.05, -2.47], "O171": [0.19, -0.59, 3.21], "O207": [2.3, 0.77, 2.49], "Si108": [2.24, -0.97, -2.52], "O170": [1.99, 2.92, 0.85], "Si154": [-2.97, 1.78, 1.81], "Si155": [3.02, 1.97, 1.67], "O228": [-3.73, 0.43, 2.27], "Si102": [2.27, 2.88, -2.55], "Si110": [-0.25, 4.68, -0.63], "H121": [-1.25, 4.75, 0.49], "Si120": [0.95, -4.83, -0.59], "Si99": [-1.65, 4.83, -2.53]}}, "change of HSE06's formation energy in a cell of twice the area, eV": 0.04}, {"charge": "−2", "formation_energy_eV": {"HSE06": 1.02, "HISS": 1.52, "r²SCAN": 0.28}, "in_HSE06": {"net_spin_moment_mu_B": 0, "atoms": [{"atom": "O232", "bonds_angstrom": {"Si116": 1.731, "Si111": 1.787}, "bond_angles_degrees": [121.7], "iao_charge": -0.97}], "new_bonds_angstrom": {"Si111–O232": 1.79, "Si116–O232": 1.73}, "largest_move_of_a_host_atom_angstrom": {"within 5 Å": 0.56, "beyond": 0.8}, "included_correction_for_periodic_images_eV": 0.16, "near_atoms_angstrom": {"Si116": [0.97, -0.68, -0.39], "Si115": [-0.74, 1.02, -0.37], "O232": [1.9, 0.78, -0.33], "O176": [1.56, -1.32, 1.07], "O227": [-1.69, 1.31, 0.95], "Si111": [1.14, 2.39, -0.49], "Si114": [-0.28, -2.78, -0.58], "Si142": [1.66, -0.71, 2.53], "O226": [-1.32, -2.88, 0.73], "Si104": [-1.83, 1.05, -2.47], "O171": [0.18, -0.56, 3.23], "Si108": [2.2, -0.94, -2.51], "O207": [2.32, 0.76, 2.52], "O170": [1.98, 2.92, 0.85], "Si154": [-2.98, 1.78, 1.79], "Si155": [3.01, 1.95, 1.64], "O228": [-3.75, 0.43, 2.26]}}, "change of HSE06's formation energy in a cell of twice the area, eV": -0.08}], "to_add_to_HSE06's_formation_energies_eV": {"with O from amorphous SiO₂ that is in equilibrium with the element Si": 4.29}, "charges_tried_and_not_held": {"HSE06": {"+1": "a hole lay in the stack's own filled states, wholly or in part"}, "r²SCAN": {"+1": "a hole lay in the stack's own filled states, wholly or in part"}}, "agreement_of_the_functionals": {"formation_energies_of_one_sign": "2 of 3"}, "run_times": ["r²SCAN relaxation in our DFT code, 19 runs (231 to 232 atoms): 51 to 745 s each on 16 vCPUs (AMD EPYC, AMD EPYC 9755, Intel Xeon, Intel Xeon 6975P-C).", "search of the defect's forms with the learned potential PET-MAD, 2 runs (232 atoms): 282 to 419 s each on 16 vCPUs (AMD EPYC).", "r²SCAN single point with a search for lower states in our DFT code, 4 runs (231 to 232 atoms): 155 to 302 s each on 16 vCPUs (AMD EPYC, AMD EPYC 9755, Intel Xeon).", "r²SCAN rough single points on the proposed forms in our DFT code, 6 runs (232 atoms): 32 to 273 s each on 16 vCPUs (AMD EPYC, Intel Xeon).", "relaxations with a learned potential, and not DFT, 6 runs (232 atoms): 6 to 13 s each on one shared H100.", "HSE06 relaxation in our DFT code, 5 runs (231 to 232 atoms): 279 to 672 s each on 16 vCPUs (AMD EPYC, AMD EPYC 9755, Intel Xeon).", "HSE06 single point with a search for lower states in our DFT code (231 atoms): 31 s on one H200.", "HSE06 single point with a search for lower states in our DFT code, 6 runs (232 atoms): 33 to 50 s each on one H100.", "HISS single point with a search for lower states in our DFT code, 3 runs (232 atoms): 48 to 51 s each on one H100.", "HISS single point with a search for lower states in our DFT code (231 atoms): 48 s on one H200.", "TASK single point with a search for lower states in our DFT code, 3 runs (232 atoms): 12 to 14 s each on one H100.", "TASK single point with a search for lower states in our DFT code (231 atoms): 124 s on 16 vCPUs (AMD EPYC).", "r²SCAN relaxation in our DFT code (231 atoms): 11 s on one H100.", "HSE06 relaxation in our DFT code (462 atoms): 39 s on one H200.", "HSE06 relaxation in our DFT code, 3 runs (463 atoms): 38 to 85 s each on one H100."]}